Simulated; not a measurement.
{"formula": "InIBr4", "space_group": "C2/c", "property": "Bader charges", "method": {"name": "r²SCAN+rVV10, with Bader's analysis of the density", "program": "our DFT code", "known_error": "In our tests on over 100 crystals, our DFT code's and VASP's mean charges of an element differed by 0.01 e in the median, and by about 0.3 e at most, in perchlorates, where our DFT code's match a calculation with all the electrons."}, "notes": ["Sites are numbered by element in the order of the structure's list, and are given only where an element's atoms differ by 0.05 e or more.", "A Bader charge is not an oxidation state: in a salt it's usually smaller, and in an alloy it also counts how the atoms share the space.", "Our own script averages the atoms' charges, and gives any maximum of the density on a bond between two like atoms of a non-metal or metalloid to those atoms.", "The values leave out spin–orbit coupling.", "The remaining notes are on the crystal's structure and ground state.", "The gap of a halide in r²SCAN+rVV10 is typically 25 to 35% too narrow, by our tests.", "With spin–orbit coupling a gap in r²SCAN+rVV10 is usually too narrow, so it needn't be nearer the real one than the gap without."], "values": {"mean_charges_e": {"In": 1.51, "I": 0.24, "Br": -0.44}, "charges_of_unlike_sites_e": {"Br1": -0.37, "Br2": -0.5}, "mean_basin_volumes_Å3": {"In": 15.2, "I": 45.8, "Br": 36.4}}, "structure": {"cell": {"a": 8.067, "b": 17.681, "c": 6.705, "beta": 97.66}, "sites": [["In", "4e", 0, 0.0524, 0.25], ["I", "4e", 0, 0.6559, 0.25], ["Br", "8f", 0.1718, 0.165, 0.1002], ["Br", "8f", 0.199, 0.0507, 0.6044]], "relaxed_in": "r²SCAN+rVV10", "starting_structure": "a calculated one from the Alexandria database"}, "ground_state": {"method": "r²SCAN+rVV10", "program": "our DFT code", "energy_above_hull_meV_per_atom": 56, "magnetic_order": "none"}, "notes_on_the_results": {"notes": ["The basins leave out 13% of the cell, where the density is under 0.001 electrons per bohr³."]}, "run_times": {"this_property": ["Our DFT code, r²SCAN+rVV10 single point with Bader charges (12 atoms, 90 k-points): 8 s on 16 vCPUs (AMD EPYC)."]}}